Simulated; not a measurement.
{"formula": "LaMnPoO6", "space_group": "C2/c", "property": "effective masses", "method": {"name": "r²SCAN+U without spin–orbit coupling or phonons, as the bare bands' conductivity masses, averaged over each edge's carriers at 300 K", "program": "The DFT code and BoltzTraP2 26.3.1"}, "notes": ["A carrier's mass is the harmonic mean over directions.", "The distance to the next band is the least at one k-point, among the states within 0.1 eV of the edge.", "Spin–orbit coupling on its heavy atoms can change the masses markedly.", "The moments are held in their order, which a real crystal may have lost at 300 K. Another order, even of nearly the same energy, can halve or double a heavy mass.", "These masses can depend strongly on the U, and with the same U two codes differed by a quarter in one of our tests. Real carriers in such a crystal may hop as small polarons, which are left out.", "The remaining notes are on the crystal's structure and ground state.", "Nearly all the compounds of Po from which the hull is built are copies of like elements' compounds, so a missing competing phase is likelier than usual.", "In our tests on oxides, the gap in r²SCAN with a U missed measured ones by 0.5 eV on average, and was about as often too wide as too narrow.", "r²SCAN+U can choose the wrong magnetic order, or give one to a crystal that really has none.", "With a U, an order of the d orbitals can distort a crystal far more than it really does."], "caution": "Some of these results are doubtful; see the notes after them.", "structure": {"cell": {"a": 5.476, "b": 9.006, "c": 10.475, "beta": 91.78}, "sites": [["La", "4a", 0, 0, 0], ["Mn", "4e", 0, 0.3268, 0.25], ["Po", "4e", 0, 0.6648, 0.25], ["O", "8f", 0.1313, 0.4863, 0.3553], ["O", "8f", 0.1721, 0.1911, 0.8672], ["O", "8f", 0.1807, 0.1787, 0.3509]], "relaxed_in": "r²SCAN+U (U = 1.7 eV on Mn)", "starting_structure": "a guess, made by putting other elements into another crystal's structure, with its cell estimated from like compounds, by learned potentials and a fit to DFT's volumes"}, "values": {"electron_mass_mₑ": 1.5, "electron_masses_by_direction_mₑ": {"along b": 1.2, "at 25° from a": 1.4, "at 2° from [101]": 2.1}, "electron_density_of_states_mass_mₑ": 1.3, "effective_density_of_conduction_states_at_300_K_per_cm3": 3.7e+19, "distance_to_the_next_conduction_band_of_its_spin_eV": 0.04, "hole_mass_mₑ": 3.6, "hole_masses_by_direction_mₑ": {"at 25° from [10−1]": 1.5, "at 9° from [101]": 6.2, "along b": 46}, "hole_density_of_states_mass_mₑ": 4.3, "effective_density_of_valence_states_at_300_K_per_cm3": 2.2e+20, "distance_to_the_next_valence_band_of_its_spin_eV": 0.05}, "ground_state": {"method": "r²SCAN+U", "program": "dft", "energy_above_hull_meV_per_atom": 101, "magnetic_order": "antiferromagnetic"}, "notes_on_the_results": {"notes": ["The gap of these bands, 0.89 eV, is well under HSE06's, 2.03, but HSE06 can overstate the gaps of such compounds, so either may be the nearer.", "The magnetic cell is twice as large as the crystal's primitive cell. That folds the bands, so the next band can be the same one, brought from another wavevector.", "The remaining notes are on the crystal's structure and ground state.", "The crystal's relaxation began in space group P-31c with 18 atoms in the primitive cell, and didn't keep that symmetry.", "The ground state's band edges weren't searched for again with spin–orbit coupling, so its gap with that may be too wide."], "on_the_method": {"known_error": "We have no test on magnets or on bands as narrow as its holes', whose masses depend strongly on the functional and the U, and whose real carriers often hop as small polarons."}}, "run_times": {"this_property": ["r²SCAN+U single point with band energies, 6 runs (36 atoms, 72 k-points, spin-polarised): from 31 s (bands at 26 k-points) to 8.3 min (bands at 320 k-points) on 16 vCPUs, summing to 29 min.", "BoltzTraP2, band interpolation and Boltzmann transport (36 atoms, 12 bands, 516 irreducible k-points): 12 s on 4 vCPUs (AMD EPYC).", "Together these used 7.6 vCPU-hours."]}}